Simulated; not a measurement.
{"title": "Dissociative adsorption, on bare Al(111): TiCl₄ dissociates at its bond to Cl", "sort": "dissociative adsorption", "process": "Steps of this sort occur in chemical vapour and atomic layer deposition. These molecules and this surface are one of many combinations that were calculated for comparison, and need not be a working process.", "equation": "TiCl₄ → TiCl₃* + Cl*", "notation": "A star marks what is bound to the surface.", "surface": "bare Al(111)", "molecules": ["TiCl₄, titanium tetrachloride"], "series": [{"series": "on several surfaces: TiCl₄ dissociates at its bond to Cl", "what_changes": "the surface", "here": "bare Al(111)"}, {"series": "on bare Al(111): MCl₄ dissociates at its bond to Cl", "what_changes": "the central atom M", "here": "Ti"}, {"series": "on bare Al(111): TiL₄ dissociates at its bond to L", "what_changes": "the ligand L", "here": "Cl"}, {"series": "on bare Al(111): TiCl₄ loses one Cl after another, the first as it arrives from the gas", "what_changes": "the number of ligands already lost", "here": 0}], "method": {"slab": "The slab was cut from the bulk crystal, with 4 atomic layers. The lowest 2 are held at the bulk's places. The cell has r²SCAN+rVV10's own lattice constants. For this record DFT relaxed all but the 32 held atoms of the slab's 64 (Al₆₄), in a periodic cell of 11.28 by 11.28 Å at 120° (1.10 nm²) that is 25 Å high.", "dft": "Plane-wave PAW DFT in our DFT code, with a cutoff of 510 eV (around which the plane waves fade out), a 3×3 mesh of k-points centred on Γ, Gaussian smearing of 0.2 eV and a dipole correction. Each gas is one molecule in a box, at the same cutoff. Structures were converged on r²SCAN+rVV10's own forces, to 0.03 eV/Å unless a doubt says otherwise, by our optimiser, in which a learned potential only chooses the next point. Each energy is then a single point with a search for lower electronic states, magnetic ones included. The values in rev-vdW-DF2 and RPBE are such single points on r²SCAN+rVV10's structures, and not those methods' own minima or saddles. RPBE has no dispersion term, so can put a state that dispersion binds, as it does a large adsorbed molecule, far too high.", "search": "Paths were searched with the potential PET-MAD (PET-MAD-S 1.6, learned from r²SCAN without spin), with D3(BJ) added. From 6 choices of reacting atoms it relaxed 224 poses with the bonds half made, tried to climb from 32 of them to saddles, and drove the bonds from 20 other starts, and found 31 paths, repeats included. The choices were of these sorts: over one Al atom; with the molecule's Ti brought to an Al atom bonded to nine Al, and its Cl to an Al atom bonded to nine Al; with only the ligand brought to an Al atom bonded to nine Al. A second learned potential made 181 further searches for saddles and relaxed 200 poses of the adsorbed gas. 8 of the lowest paths were then tried in DFT. The record gives one that runs downhill from the gas if there is one, and otherwise the lowest, preferring those without side reactions. Each saddle has a negative curvature in DFT, and was followed down on both sides. A lower path, or another reaction altogether, may exist. Any barrier between the gas and the path's start wasn't searched for in DFT.", "zero_point_terms": "They are harmonic, from the vibrations of 6 atoms at and around the reacting bonds, with all the others held. Each is for r²SCAN+rVV10's own states, and needn't suit a method whose value is between others.", "warnings": "The optimiser's points go through the program's interface for dynamics, which can warn of a trajectory's energy whenever the search jumps to an unrelated structure. A real change of electronic state at a given structure shows against its single point, and is then listed as a doubt."}, "known_errors": ["This sort of step missed our check against measurements. Against 10 barriers from the gas to the dissociation of H₂, CH₄ and NH₃ on elemental metals, derived from experiments, r²SCAN+rVV10 was off by 0.34 eV on average (55% of their mean size), and too low in 9. Of 24 differences over 0.3 eV between those cases, r²SCAN+rVV10 had the right sign in 24, and was off by 0.26 eV (35%) on average. Most of the references are for a rigid face, where ours relaxes. That of H₂ on Ru is on the way in from the gas, where ours is a later saddle. No precursor was checked.", "In 97 random steps of this kind, searched with one potential, a second search with twice the tries found a path more than 0.1 eV lower, or one with no barrier, in 16, where barriers averaged 0.9 eV. Three slower ones hadn't ended, and neither search can find a mechanism that wasn't among its routes.", "On our structures, mostly of non-metals, VASP's single points repeated 133 of r²SCAN+rVV10's barriers to 0.008 eV on average (1% of their mean size), and 159 reaction energies to 0.012 eV (1%). A finer k-mesh moved such values by under 0.01 eV on average (under 1%), and by 0.17 eV at most.", "Energies are electronic ones, extrapolated to no smearing, with no zero-point, thermal or entropy terms and no spin–orbit coupling. They hold for this slab and coverage, and the slab's size wasn't varied for this case."], "doubts": ["Some of these results are doubtful; see the notes after them."], "reacting_bonds": {"site_and_mechanism": "with only the ligand brought to an Al atom bonded to nine Al", "bonds_to_break": ["Ti65–Cl67"], "pairs_that_the_search_drew_together": ["Cl67–Al51"]}, "outcome": "One saddle was found on the path.", "values": [{"quantity": "barrier", "definition": "The energy of the saddle less that of the path's start.", "eV": {"r²SCAN+rVV10": 0.24, "rev-vdW-DF2": 0.18, "RPBE": 0.15}, "agreement": "The slab's 2 methods with dispersion span 0.06 eV, or 25% of r²SCAN+rVV10's value.", "zero_point_term_to_add_eV": {"r²SCAN+rVV10": -0.01}}, {"quantity": "saddle's energy from the gas", "definition": "The energy of the saddle less that of the reactants apart. It's negative where the saddle lies below the gas's level.", "eV": {"r²SCAN+rVV10": -0.91, "rev-vdW-DF2": -1.0, "RPBE": 0.24}, "agreement": "The slab's 2 methods with dispersion agree on the sign, and span 0.09 eV, or 10% of r²SCAN+rVV10's value. RPBE, without dispersion, has the opposite sign to r²SCAN+rVV10.", "zero_point_term_to_add_eV": {"r²SCAN+rVV10": -0.02}}, {"quantity": "reverse barrier", "definition": "The energy of the saddle less that of the path's end.", "eV": {"r²SCAN+rVV10": 0.05, "rev-vdW-DF2": 0.04, "RPBE": 0.13}, "agreement": "The slab's 2 methods with dispersion span 0.01 eV.", "zero_point_term_to_add_eV": {"r²SCAN+rVV10": 0.0}}, {"quantity": "largest rise", "definition": "Each method's own largest rise from one state to a later one, between the reactants and the products, among the states that it calculated. In r²SCAN+rVV10 it's from the path's start to the saddle.", "eV": {"r²SCAN+rVV10": 0.24, "rev-vdW-DF2": 0.18, "RPBE": 0.24}, "agreement": "The slab's 2 methods with dispersion span 0.06 eV, or 25% of r²SCAN+rVV10's value.", "zero_point_term_to_add_eV": {"r²SCAN+rVV10": -0.01}}, {"quantity": "adsorption energy", "definition": "The energy of the path's start less that of the reactants apart. It's negative where the gas binds, before it reacts. Only places near the reacting sites were searched.", "eV": {"r²SCAN+rVV10": -1.15, "rev-vdW-DF2": -1.17, "RPBE": 0.09}, "agreement": "The slab's 2 methods with dispersion agree on the sign, and span 0.02 eV, or 2% of r²SCAN+rVV10's value. RPBE, without dispersion, has the opposite sign to r²SCAN+rVV10.", "zero_point_term_to_add_eV": {"r²SCAN+rVV10": 0.0}}, {"quantity": "reaction energy", "definition": "The energy of the path's end less that of the reactants apart. It's negative where the step releases energy. The product is the minimum in which this path ends, and may not be the lowest.", "eV": {"r²SCAN+rVV10": -0.96, "rev-vdW-DF2": -1.04, "RPBE": 0.11}, "agreement": "The slab's 2 methods with dispersion agree on the sign, and span 0.08 eV, or 8% of r²SCAN+rVV10's value. RPBE, without dispersion, has the opposite sign to r²SCAN+rVV10.", "zero_point_term_to_add_eV": {"r²SCAN+rVV10": -0.01}}], "rate_constants": {"about": "log₁₀ of rates in s⁻¹ over one saddle at one site, by harmonic transition-state theory. Each takes its method's energies, and r²SCAN+rVV10's quantum vibrations of the atoms that the zero-point terms cover, with those under 50 cm⁻¹ raised to that. The spread is that of the methods with dispersion. It isn't the whole error, since tunnelling, other paths, anharmonic motion and the other atoms' entropy are left out. None is given where a barrier is too low for the theory, or from a molecule that the method binds by under 3kT. They haven't been checked against measurements, and aren't rates of growth or etching.", "tables": [{"of": "From the path's start over the saddle. The molecule can desorb instead, so this doesn't rank gases by how readily they react.", "rates": [{"celsius": 100, "log10_per_second": {"r²SCAN+rVV10": 9.6, "rev-vdW-DF2": 10.4, "RPBE": null}, "spread_in_decades": 0.8}, {"celsius": 200, "log10_per_second": {"r²SCAN+rVV10": 10.3, "rev-vdW-DF2": 10.9, "RPBE": null}, "spread_in_decades": 0.6}, {"celsius": 300, "log10_per_second": {"r²SCAN+rVV10": 10.7, "rev-vdW-DF2": 11.2, "RPBE": null}, "spread_in_decades": 0.5}, {"celsius": 400, "log10_per_second": {"r²SCAN+rVV10": 11.0, "rev-vdW-DF2": 11.5, "RPBE": null}, "spread_in_decades": 0.5}]}, {"of": "Backwards from the path's end over the saddle.", "rates": [{"celsius": 100, "log10_per_second": {"r²SCAN+rVV10": 11.0, "rev-vdW-DF2": 11.1, "RPBE": 10.0}, "spread_in_decades": 0.1}, {"celsius": 200, "log10_per_second": {"r²SCAN+rVV10": 11.2, "rev-vdW-DF2": 11.3, "RPBE": 10.3}, "spread_in_decades": 0.1}, {"celsius": 300, "log10_per_second": {"r²SCAN+rVV10": 11.2, "rev-vdW-DF2": 11.3, "RPBE": 10.6}, "spread_in_decades": 0.1}, {"celsius": 400, "log10_per_second": {"r²SCAN+rVV10": 11.3, "rev-vdW-DF2": 11.4, "RPBE": 10.7}, "spread_in_decades": 0.1}]}]}, "notes": ["A separate search over sites and conformers found no product of this equation alone that lies more than 0.05 eV below this path's.", "In the potential, 1 of the 31 paths that were found reached the product with no saddle."], "states": {"about": "All of these are r²SCAN+rVV10's, unless a key names another method. An atom's number is its place in the cell, and a bonded neighbour is any atom within about 1.3 times the sum of the covalent radii, which at a saddle can be a mere contact. Energies count from the surface before the step, with any arriving gas far away. An imaginary wavenumber is from DFT's curvature along a direction that the optimiser's model gave, so its size is a lower limit. Bader's charges are left out where their basins were doubtful, and on a slab with covalent bonds between like atoms, where their signs can mislead. Löwdin's are on another scale, and are too positive by the electrons that their orbitals miss, as their mean shows. Atoms' moments are Hirshfeld's. Where a molecule has no bound empty level, its LUMO is a state of its box. The dipole is the whole cell's, and is positive where its positive end is on top.", "in_order": [{"state": "the surface before the step", "is": "a minimum", "bonded_neighbours_Å": {"Al51": "9 Al at 2.82 to 2.83"}, "loewdin_charges_e": {"Al51": 0.05, "mean of all atoms": 0.05}, "work_function_eV": 4.14, "dipole_e_Å": 0.0}, {"state": "the arriving gas", "is": "a molecule of TiCl₄", "lengths_Å": {"Ti65–Cl67": 2.17}, "bonded_neighbours_Å": {"Ti65": "Cl69 2.17, Cl67 2.17, Cl68 2.17, Cl66 2.17", "Cl67": "Ti65 2.17"}, "bader_charges_e": {"Ti65": 2.03, "Cl67": -0.51}, "loewdin_charges_e": {"Ti65": 1.12, "Cl67": -0.24, "mean of all atoms": 0.03}, "homo_lumo_gap_eV": {"r²SCAN+rVV10": 4.07}}, {"state": "the path's start", "is": "a minimum", "energy_eV": -1.15, "lengths_Å": {"Ti65–Cl67": 2.27, "Cl67–Al51": 3.79}, "bonded_neighbours_Å": {"Al51": "9 Al at 2.76 to 2.84", "Ti65": "Cl67 2.27, Cl68 2.34, Cl69 2.47, Cl66 2.49, Al55 2.67, Al59 2.77, Al60 3.05, Al54 3.11", "Cl67": "Ti65 2.27"}, "loewdin_charges_e": {"Al51": 0.09, "Ti65": 0.96, "Cl67": -0.34, "mean of all atoms": 0.05}, "moments_muB": {"cell": 0.69, "Al51": 0.0, "Ti65": 0.62, "Cl67": 0.01}, "work_function_eV": 4.98, "dipole_e_Å": -0.56, "other_bonds_since_the_reactants": "Al54–Ti65, Al54–Cl66, Al55–Ti65, Al59–Ti65, Al59–Cl68, Al60–Ti65 and Al60–Cl69 formed"}, {"state": "the saddle", "is": "a saddle", "energy_eV": -0.91, "lengths_Å": {"Ti65–Cl67": 3.26, "Cl67–Al51": 2.28}, "imaginary_wavenumber_per_cm": 57, "bonded_neighbours_Å": {"Al51": "Cl67 2.28, 9 Al at 2.82 to 3.10", "Ti65": "Cl68 2.27, Cl69 2.37, Cl66 2.38, Al59 2.66, Al55 2.70, Al60 3.00, Al54 3.06", "Cl67": "Al51 2.28"}, "loewdin_charges_e": {"Al51": 0.26, "Ti65": 0.94, "Cl67": -0.32, "mean of all atoms": 0.05}, "moments_muB": {"cell": 0.65, "Al51": 0.0, "Ti65": 0.6, "Cl67": 0.0}, "work_function_eV": 4.78, "dipole_e_Å": -0.43, "other_bonds_since_the_reactants": "Al54–Ti65, Al54–Cl66, Al55–Ti65, Al59–Ti65, Al60–Ti65 and Al60–Cl69 formed"}, {"state": "the path's end", "is": "a minimum", "energy_eV": -0.96, "lengths_Å": {"Ti65–Cl67": 4.31, "Cl67–Al51": 2.19}, "bonded_neighbours_Å": {"Al51": "Cl67 2.19, 9 Al at 2.81 to 3.10", "Ti65": "Cl68 2.25, Cl69 2.33, Cl66 2.34, Al59 2.60, Al55 2.82, Al60 3.02, Al54 3.09", "Cl67": "Al51 2.19"}, "loewdin_charges_e": {"Al51": 0.27, "Ti65": 0.96, "Cl67": -0.32, "mean of all atoms": 0.05}, "moments_muB": {"cell": 0.53, "Al51": 0.0, "Ti65": 0.5, "Cl67": 0.0}, "work_function_eV": 4.87, "dipole_e_Å": -0.49, "other_bonds_since_the_reactants": "Al54–Ti65, Al54–Cl66, Al55–Ti65, Al59–Ti65, Al60–Ti65 and Al60–Cl69 formed"}]}, "structures": {"about": "Positions in Å of the reacting groups and the atoms that hold them, with the vacuum along +z. The slab is periodic in its plane, so two bonded atoms may be printed a cell apart. The minima and saddles are r²SCAN+rVV10's.", "the path's start": "Al51 2.80 1.62 12.87; Al54 7.05 -0.76 13.22; Al55 5.60 1.63 12.83; Al59 8.55 1.63 12.90; Al60 7.06 4.02 13.19; Ti65 6.92 1.68 15.14; Cl66 6.97 -0.78 15.52; Cl67 4.84 1.70 16.07; Cl68 9.21 1.64 15.66; Cl69 7.03 4.13 15.51", "the saddle": "Al51 2.86 1.63 13.23; Al54 7.02 -0.75 13.19; Al55 5.63 1.63 12.70; Al59 8.52 1.63 12.88; Al60 7.02 4.02 13.17; Ti65 6.97 1.68 15.04; Cl66 6.57 -0.61 15.56; Cl67 3.72 1.65 15.34; Cl68 9.08 1.66 15.88; Cl69 6.57 3.95 15.57", "the path's end": "Al51 2.80 1.62 13.24; Al54 7.03 -0.75 13.18; Al55 5.61 1.63 12.78; Al59 8.53 1.62 12.78; Al60 7.03 4.01 13.14; Ti65 7.27 1.69 15.06; Cl66 6.60 -0.48 15.63; Cl67 2.98 1.62 15.42; Cl68 9.37 1.68 15.88; Cl69 6.57 3.83 15.65"}, "notes_on_the_results": {"doubts": ["The single point of the path's start has a force of 0.23 eV/Å, where the run that made its structure had 0.02. That run had no spin, and the single point has moments.", "The single point of the saddle has a force of 0.19 eV/Å, where the run that made its structure had 0.02. That run had no spin, and the single point has moments."]}, "run_times": ["search for the step's paths with the learned potential PET-MAD and D3(BJ) (69 atoms): 2,978 s on 16 vCPUs (AMD EPYC).", "first guesses at the step's saddles with the learned potential PET-MAD and D3(BJ) (69 atoms): 350 s on 16 vCPUs (AMD EPYC).", "searches for saddles and their ends with a learned potential, and not DFT, 3 runs (69 atoms): 25 to 158 s each on one shared H100.", "turning groups about their bonds, with no energies: 2 s on 4 vCPUs (AMD EPYC).", "relaxations with a learned potential, and not DFT, 2 runs (69 atoms): 14 to 24 s each on one shared H100.", "checks of the proposed structures with the learned potential PET-MAD and D3(BJ), 2 runs (69 atoms): 24 to 101 s each on 8 vCPUs (AMD EPYC).", "r²SCAN+rVV10 relaxation in our DFT code, with the learned potential PET-MAD choosing the steps, 9 runs (64 to 69 atoms): 28 to 205 s each on 16 vCPUs (AMD EPYC, Intel Xeon).", "r²SCAN+rVV10 single point in our DFT code, with a search for lower electronic states, 12 runs (64 to 69 atoms): 92 to 531 s each on 16 vCPUs (AMD EPYC, Intel Xeon).", "r²SCAN+rVV10 relaxation of a molecule in our DFT code, with the learned potential PET-MAD choosing the steps (5 atoms): 15 s on 8 vCPUs (AMD EPYC).", "r²SCAN+rVV10 single point of a molecule in our DFT code, with a search for lower electronic states (5 atoms): 28 s on 8 vCPUs (AMD EPYC).", "r²SCAN+rVV10 search for saddles and their ends in our DFT code, with the learned potential PET-MAD choosing the steps (69 atoms): 2,313 s on 16 vCPUs (Intel Xeon).", "search for the lowest product with the learned potential PET-MAD and D3(BJ) (69 atoms): 264 s on 16 vCPUs (AMD EPYC).", "rev-vdW-DF2 single point of a molecule in our DFT code, with a search for lower electronic states (5 atoms): 15 s on 8 vCPUs (AMD EPYC).", "RPBE single point of a molecule in our DFT code, with a search for lower electronic states (5 atoms): 8 s on 8 vCPUs (AMD EPYC).", "rev-vdW-DF2 single point in our DFT code, with a search for lower electronic states (64 atoms): 70 s on 16 vCPUs (AMD EPYC).", "RPBE single point in our DFT code, with a search for lower electronic states (64 atoms): 71 s on 16 vCPUs (AMD EPYC).", "rev-vdW-DF2 single points on 3 structures in our DFT code, with a search for lower electronic states (69 atoms): 268 s on 16 vCPUs (AMD EPYC).", "RPBE single points on 3 structures in our DFT code, with a search for lower electronic states (69 atoms): 275 s on 16 vCPUs (AMD EPYC).", "r²SCAN+rVV10 force constants by finite differences in our DFT code, 4 runs (64 to 69 atoms): 44 to 476 s each on 16 vCPUs (AMD EPYC, Intel Xeon).", "r²SCAN+rVV10 force constants by finite differences in our DFT code (5 atoms): 82 s on 8 vCPUs (AMD EPYC)."]}